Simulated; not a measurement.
{"formula": "InAl2P3", "space_group": "Cc", "property": "phonon spectrum", "method": {"name": "harmonic phonons by finite displacements in r²SCAN", "program": "The DFT code for the forces and phonopy 4.13 for the interpolation, with our own scripts for the force constants and sums", "known_error": "In our tests of r²SCAN on insulators without moments, the highest optical frequency at Γ, without any longitudinal shift, was typically 1.3% from the measured one (91 crystals) and the entropy at 298 K 1.2% (62), with nine in ten within about 6 and 4%, but one soft polar mode was 30% too low."}, "notes": ["The force constants are from frozen waves at 6 distinct wavevectors, on a superlattice that is at least 13 Å across.", "The LO–TO splitting is from Born charges and ε∞ found by perturbation theory with r²SCAN.", "The optical frequencies at Γ are without the shift of the longitudinal modes.", "The sums over the modes are given whether or not the crystal survives to each temperature, and leave out anharmonicity and thermal expansion.", "An instability between the calculated wavevectors could be missed, as could a weak one to a uniform strain.", "The Debye temperature is that of a Debye spectrum with the same mean frequency, and can lie far from the usual one, which rests on the sound waves.", "The dispersion's lines are in the reciprocal axes of the conventional cell, and run from Γ up to the wave that doubles the primitive cell. A point with * is interpolated, which is least sure for the lowest branches, and can make a real mode imaginary. At ζ = 0 the longitudinal modes have their shift for that direction.", "Wavevectors q are in the reciprocal axes of the conventional cell. After ≡ comes the shortest equivalent one.", "The remaining notes are on the crystal's structure and ground state.", "The gap in r²SCAN is typically 20 to 30% too narrow, by our tests."], "structure": {"cell": {"a": 6.87, "b": 11.917, "c": 6.865, "beta": 109.34}, "sites": [["In", "4a", 0, 0.0863, 0], ["Al", "4a", 0.0002, 0.4172, 1], ["Al", "4a", 0.0007, 0.2535, 0.5006], ["P", "4a", 0.1067, 0.4179, 0.3672], ["P", "4a", 0.1331, 0.2609, 0.869], ["P", "4a", 0.137, 0.093, 0.3906]], "relaxed_in": "r²SCAN", "starting_structure": "a calculated one from the Alexandria database"}, "values": {"has_imaginary_modes": false, "highest_frequency_cm-1": 478, "optical_frequencies_at_gamma_cm-1": [73, 77, 95, 108, 127, 140, 149, 161, 182, 186, 259, 260, 281, 282, 298, 308, 314, 325, 331, 336, 349, 379, 386, 390, 399, 403, 412, 414, 423, 425, 427, 440, 442], "highest_longitudinal_frequency_at_gamma_cm-1": 478, "frequencies_at_zone_boundary_cm-1": {"q = (1, 0, 0) ≡ (0, 1, 0)": [63, 73, 76, 76, 91, 93, 116, 119, 141, 153, 168, 181, 189, 196, 257, 262, 293, 306, 317, 320, 324, 330, 343, 351, 377, 385, 399, 407, 411, 414, 418, 426, 428, 433, 449, 450], "q = (0, 0, 1/2)": [63, 63, 65, 65, 94, 94, 143, 143, 153, 153, 168, 168, 201, 201, 264, 264, 290, 290, 312, 312, 324, 324, 338, 338, 385, 385, 401, 401, 408, 408, 425, 425, 439, 439, 445, 445], "q = (1/2, 1/2, 0)": [67, 80, 87, 88, 95, 97, 123, 132, 156, 161, 172, 181, 192, 207, 246, 265, 275, 278, 315, 321, 322, 325, 338, 343, 379, 395, 402, 410, 412, 418, 420, 421, 428, 432, 445, 451], "q = (1/2, 1/2, 1/2)": [71, 73, 75, 82, 93, 96, 116, 138, 144, 148, 149, 170, 206, 220, 233, 251, 292, 296, 317, 320, 326, 330, 343, 350, 392, 401, 405, 409, 412, 412, 415, 420, 426, 432, 446, 449], "q = (1, 0, 1/2) ≡ (0, 1, 1/2)": [76, 76, 89, 89, 100, 100, 136, 136, 153, 153, 168, 168, 218, 218, 245, 245, 268, 268, 316, 316, 325, 325, 340, 340, 398, 398, 408, 408, 419, 419, 423, 423, 429, 429, 440, 440]}, "dispersion_cm-1": {"(ζ, 0, 0)": {"ζ = 0": [0, 0, 0, 73, 77, 95, 108, 127, 140, 149, 161, 183, 186, 260, 261, 281, 282, 298, 309, 314, 325, 331, 339, 349, 379, 386, 392, 399, 403, 414, 416, 425, 427, 432, 440, 474], "ζ = 1/2*": [59, 68, 85, 89, 95, 103, 119, 130, 154, 168, 175, 182, 193, 221, 235, 265, 275, 281, 313, 319, 322, 328, 336, 342, 381, 386, 405, 410, 416, 418, 422, 422, 432, 432, 438, 451], "ζ = 1": [63, 73, 76, 76, 91, 93, 116, 119, 141, 153, 168, 181, 189, 196, 257, 262, 293, 306, 317, 320, 324, 330, 343, 351, 377, 385, 399, 407, 411, 414, 418, 426, 428, 433, 449, 450]}, "(0, ζ, 0)": {"ζ = 0": [0, 0, 0, 73, 77, 95, 108, 127, 141, 149, 161, 182, 186, 259, 260, 281, 282, 299, 308, 317, 325, 331, 336, 349, 381, 387, 390, 399, 404, 412, 415, 423, 425, 434, 442, 474], "ζ = 1/2*": [37, 56, 77, 80, 91, 93, 111, 121, 131, 147, 162, 166, 187, 239, 263, 266, 293, 303, 310, 317, 323, 338, 341, 345, 379, 386, 397, 402, 407, 414, 417, 423, 425, 437, 440, 466], "ζ = 1": [63, 73, 76, 76, 91, 93, 116, 119, 141, 153, 168, 181, 189, 196, 257, 262, 293, 306, 317, 320, 324, 330, 343, 351, 377, 385, 399, 407, 411, 414, 418, 426, 428, 433, 449, 450]}, "(0, 0, ζ)": {"ζ = 0": [0, 0, 0, 73, 77, 95, 109, 127, 140, 149, 161, 182, 186, 259, 260, 281, 283, 298, 310, 314, 330, 331, 336, 349, 379, 386, 391, 399, 403, 413, 414, 423, 427, 440, 440, 470], "ζ = 1/4*": [39, 39, 71, 74, 81, 94, 124, 137, 138, 156, 161, 174, 176, 250, 261, 281, 283, 289, 311, 312, 327, 327, 338, 339, 380, 390, 399, 400, 411, 411, 418, 423, 426, 439, 440, 463], "ζ = 1/2": [63, 63, 65, 65, 94, 94, 143, 143, 153, 153, 168, 168, 201, 201, 264, 264, 290, 290, 312, 312, 324, 324, 338, 338, 385, 385, 401, 401, 408, 408, 425, 425, 439, 439, 445, 445]}}, "density_of_states": {"bin_width_cm-1": 25, "percent_of_modes": [0, 1, 5, 11, 3, 7, 8, 3, 2, 3, 5, 5, 8, 9, 0, 6, 17, 10, 2, 0]}, "mean_frequency_cm-1": 274, "mean_frequency_by_element_cm-1": {"In": 124, "Al": 307, "P": 301}, "debye_temperature_of_the_mean_frequency_K": 525, "widest_gap_cm-1": 26, "branch_groups": [{"branches": 24, "range_cm-1": [0, 351], "kinetic_energy_percent": {"P": 51, "In": 25, "Al": 24}}, {"branches": 12, "range_cm-1": [377, 478], "kinetic_energy_percent": {"Al": 52, "P": 48}}], "zero_point_energy_meV_per_atom": 50.9, "vibrational_free_energy_meV_per_atom": {"50 K": 51, "100 K": 48, "200 K": 36, "298 K": 16, "600 K": -87, "1000 K": -280}, "vibrational_entropy_J_per_K_mol_atoms": {"50 K": 2.0, "100 K": 6.6, "200 K": 16.2, "298 K": 24.0, "600 K": 39.9, "1000 K": 52.3}, "isochoric_heat_capacity_J_per_K_mol_atoms": {"50 K": 4.1, "100 K": 9.8, "200 K": 17.8, "298 K": 21.1, "600 K": 23.9, "1000 K": 24.6}, "isochoric_specific_heat_at_298_K_J_per_g_K": 0.485, "mean_on_site_force_constant_N_per_m": {"In": 150, "Al": 175, "P": 187}, "rms_displacement_along_one_axis_at_298_K_Å": {"In": 0.093, "Al": 0.087, "P": 0.084}, "rms_displacement_along_one_axis_at_0_K_Å": {"In": 0.04, "Al": 0.051, "P": 0.048}, "rms_displacement_by_axis_at_298_K_Å": {"In": {"a": 0.093, "b": 0.093, "c": 0.095}, "Al": {"a": 0.087, "b": 0.087, "c": 0.088}, "P": {"a": 0.084, "b": 0.084, "c": 0.085}}}, "ground_state": {"method": "r²SCAN", "program": "dft", "energy_above_hull_meV_per_atom": 3, "magnetic_order": "none"}, "notes_on_the_results": {"notes": ["The zone's boundary is listed only where a wave doubles the cell. The softest mode there has 76% of its kinetic energy on In and 20% on P. In moves furthest."]}, "run_times": {"this_property": ["r²SCAN single point (12 atoms, 128 k-points): 24 s on 4 vCPUs (AMD EPYC).", "r²SCAN single point, 162 runs: from 7 s (12 atoms, 128 k-points) to 48 s (24 atoms, 64 k-points) on 16 vCPUs, summing to 46 min.", "r²SCAN DFPT permittivity and Born charges with their ground state (12 atoms, 4×4×4 k-mesh, 6×6×6 k-mesh for the density and further k-points of its own for the field's response): 79 s on 16 vCPUs (AMD EPYC).", "phonopy, phonon spectrum and thermal properties from given force constants (12 atoms): 3 s on 4 vCPUs (AMD EPYC).", "phonopy, phonon density of states from given force constants (12 atoms): 2 s on 4 vCPUs (AMD EPYC).", "phonopy, phonon dispersion from given force constants (12 atoms): 2 s on 4 vCPUs (AMD EPYC).", "Together these used 13 vCPU-hours."]}}